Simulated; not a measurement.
{"formula": "ZrFeCo4", "space_group": "F-43m", "property": "magnetic ground state among collinear orders", "method": {"name": "r²SCAN", "program": "dft", "known_error": "On metals of V to Ni other than oxides and halides in our tests, it told rightly whether a magnet has a net moment or is an antiferromagnet in 82 of 96, made strong magnets' net moments 14% too large on average, and gave moments to 13 of 22 that have no magnetic order. Its competing phases and elements may have used any of our builds. Put on one zero, their energies agreed within 0.13 meV per atom in nine of ten, but about one magnetic run in fifty ended in another state."}, "notes": ["The moments are spins alone, and a site's is that within a sphere whose radius is about 0.4 of its atom's shortest bond.", "Moments that are too large can reverse the polarisation's sign, as they do in iron.", "r²SCAN puts the magnetic metals Cr, Fe and Co too low in energy beside many of their compounds, so one that has been made can seem unstable, most of all where that element is among its competing phases.", "In our tests r²SCAN made most magnetic metals' net moments too large, a few by over half. A weak moment can be several times too large, and even a large one may not be real."], "caution": "Some of these results are doubtful; see the notes after them.", "structure": {"cell": {"a": 6.737}, "sites": [["Zr", "4a", 0, 0, 0], ["Fe", "4c", 0.25, 0.25, 0.25], ["Co", "16e", 0.6247, 0.6247, 0.6247]], "relaxed_in": "r²SCAN", "starting_structure": "a calculated one from the Alexandria database"}, "values": {"magnetic_order": "ferromagnetic", "kind_of_order_is_decided_in_this_method": true, "net_moment_μB_per_formula_unit": 8.65, "magnetisation_T": 1.32, "site_moments_μB": {"Zr": -0.41, "Fe": 3.13, "Co": 1.71}, "spin_polarisation_at_fermi_level_percent": -30, "list_of_orders": [{"order": "parallel spins", "energy_meV_per_magnetic_atom": 0}, {"order": "spins opposed in 1/4 of the Co–Co pairs at 2.38 Å and 1/4 of the Co–Fe pairs at 2.79 Å", "energy_meV_per_magnetic_atom": 154}, {"order": "spins opposed in 1/3 of the Co–Co pairs at 2.38 Å and 1/3 of the Co–Fe pairs at 2.79 Å", "energy_meV_per_magnetic_atom": 175}, {"order": "Co opposed to Fe (spins opposed in none of the Co–Co pairs at 2.38 Å and all of the Co–Fe pairs at 2.79 Å)", "energy_meV_per_magnetic_atom": 274}]}, "ground_state": {"method": "r²SCAN", "program": "dft", "energy_above_hull_meV_per_atom": 65}, "notes_on_the_results": {"notes": ["By their coarse meshes of k-points, the list's energies can be several meV off.", "The polarisation is averaged over about 0.1 eV, and is negative since it favours the minority spin.", "The opposed moments on Zr are too small to count in the order's name, and over 0.5 μB they would make it ferrimagnetic.", "This is the lowest state found from 12 collinear starts. The list's distances and energies, per Fe or Co atom, are from rougher runs with fewer k-points, on the structure relaxed from parallel spins. With the two compared states relaxed and with the full k-points, the best other state lies 90 meV per Fe or Co atom higher. The list leaves out further states, from +198 up.", "The best other state, which lay at +154 meV per Fe or Co atom in the rougher runs, has relaxed into a structure that differs from the ground state's by a strain of up to 7.3% and shifts of up to 0.18 Å. A start with parallel spins that is relaxed from there reaches no clearly lower form."]}}